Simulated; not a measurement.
{"material": "amorphous SiO₂/largely crystalline HfO₂ with an oxide layer of 75% Al and 25% Ho", "family": "dipole layers between amorphous silica and largely crystalline hafnia", "design": {"dopant": "Al", "codopant": "Ho", "share": 25}, "added_cations_1e14_per_cm2": {"Al": 5.44, "Ho": 1.81}, "method": "Learned potentials made this structure. NEP89 quenched the two films, and PET-MAD relaxed them, and then, with every mass set to 25 u, melted the middle of the stack at 5000 K, held it at 3200 K for 4.5 ps, cooled it to 1400 K in 9 ps and then to 100 K, and relaxed it. r²SCAN in our DFT code at 500 eV (PAW, Γ point, dipole correction) then relaxed it for up to 12 steps, towards 0.12 eV/Å. Atoms tagged 0 stayed where the potentials put them, and those tagged 2 moved as one body. The undoped stacks' and crystalline oxides' values were calculated beforehand in our DFT code, with the same PAW files. A threshold shift is the vacuum step of a blank, which is the same stack with a layer of HfO₂, less this stack's. The learned potential is poor for open 4f shells, so it melted Y in place of Ho, and only the DFT relaxation tells the two apart. There Ho is trivalent, with its 4f electrons held in the core, so their levels are left out of the gap.", "check_against_measurements": "This method missed its check: for six elements, differences between mean shifts were 0.32 V off, where 0.25 was allowed and predicting no change gives 0.44. That supports a large change's direction, and not its size. The other quantities are unchecked. Measured with Al alone, in other stacks: +40 mV for each 10¹⁴/cm² (Suarez-Segovia et al., IEEE Electron Device Letters), and +0.12 V for 0.56 nm of its oxide (Zheng et al., IEEE Transactions on Electron Devices, 2022). No measured shift was compared for Ho.", "limits": "There is no silicon channel, gate metal or fixed charge, and the layer was put at the interface by hand. The potentials have no explicit long-range electrostatics. PET-MAD's energies favour large dipoles more than r²SCAN's do, so it probably exaggerates differences between layers. The slab's free faces can set its gap. The melt's height is fixed by an assumed volume for each oxide, which the added thickness mostly repeats.", "note": "This is one small glass. Its step scatters from glass to glass by 0.6 to 1.2 V, depending on the layer, so only the mean of many is a prediction. A state's shares are as our DFT code divides it among the atoms, and another division would give other shares.", "caution": "Some of these results are doubtful; see the notes after them.", "zero_of_the_shifts": "The blank only adds HfO₂ to HfO₂, which should shift nothing, yet its vacuum step lies 0.26 ± 0.05 V from that of the stack with no layer, for an unknown cause. So the zero of these shifts is unsure by about that much, and those from the blank were mostly more negative than the measured ones.", "threshold_shift_of_all_cells_V": {"mean": 0.084, "standard_error": 0.072, "cells": 127, "mean_from_the_stack_with_no_layer": 0.348}, "r2SCAN": {"vacuum_step_hafnia_less_silica_eV": -1.562, "slab_gap_eV": 4.18, "highest_filled_state_shares": {"O": 0.96, "Si": 0.01, "Hf": 0.02, "Ho": 0.0, "Al": 0.01}, "lowest_empty_state_shares": {"O": 0.39, "Si": 0.0, "Hf": 0.61, "Ho": 0.0, "Al": 0.0}, "threshold_shift_V": -0.031, "largest_force_left_eV_per_angstrom": 0.332, "dopants": {"Al": {"effective_coordination_number": 3.99, "oxygen_bond_angstrom": 1.778, "share_of_its_oxygens_on_Si": 0.38, "share_of_its_oxygens_on_Hf": 0.62}, "Ho": {"effective_coordination_number": 4.28, "oxygen_bond_angstrom": 2.222, "share_of_its_oxygens_on_Si": 0.5, "share_of_its_oxygens_on_Hf": 0.6}}, "Si_O_Si_bridges": 41, "oxygens_on_one_Si": 14, "O_O_bonds": 0}, "structure_from_the_learned_potentials": {"cell_angstrom": [10.5, 10.5, 28.0], "elements": "O O O Si O Si O Si O O O Si Si O Si O Si O O Si O O O Si Si O O O Si Si O Si O Si O Si O Si O Si O O Si O Si O O O O Si O O O O O O O O O O Si O Si O Si O O O O O Si O O O O O Hf O Hf Hf Hf Hf O O O O Hf O O Hf O O Hf O O Hf O O Hf O O O Hf O O O O Hf O Hf Hf O O O Hf O Hf O Hf O Hf O O Hf O O O O O O O O O O Hf Hf O Hf O Hf O O Hf O Ho O O O Al O Al O O Al O O O Al O Al Al O O Ho", "tags": "00010110010111000001011011011100011010101001101101001010110000110101000111112111221121212222221222112111212122122211121211122221211211212212211211111111111111111111", "positions_angstrom": [[5.747, 2.725, 7.354], [1.735, 3.892, 5.385], [0.318, 4.396, 7.532], [6.243, 2.994, 8.894], [6.294, 5.914, 7.214], [3.587, 4.198, 10.36], [2.212, 3.978, 9.465], [0.259, 4.372, 5.905], [9.318, 0.576, 5.124], [7.638, 6.86, 13.91], [5.131, 6.697, 5.118], [10.368, 6.728, 10.923], [1.016, 4.912, 8.906], [9.791, 2.537, 12.152], [8.843, 1.992, 5.784], [10.344, 5.91, 5.501], [7.461, 5.685, 8.316], [9.013, 8.357, 5.764], [1.593, 8.544, 7.488], [6.928, 0.335, 10.783], [6.5, 4.325, 5.163], [7.342, 9.454, 9.947], [6.436, 7.475, 11.753], [5.953, 2.95, 5.765], [1.457, 7.826, 8.886], [5.071, 8.449, 9.843], [3.918, 0.04, 8.351], [10.403, 5.322, 10.052], [7.66, 6.539, 12.364], [4.03, 8.91, 8.72], [9.634, 3.344, 5.294], [9.035, 6.769, 5.966], [1.346, 0.962, 8.156], [3.486, 2.772, 13.148], [7.522, 3.019, 13.853], [6.416, 5.857, 5.585], [0.178, 7.932, 9.839], [2.049, 9.017, 6.005], [6.66, 1.638, 9.74], [10.226, 0.905, 8.187], [7.169, 6.741, 9.486], [4.352, 7.884, 7.457], [3.193, 3.701, 6.114], [1.77, 6.3, 8.547], [6.588, 8.049, 10.23], [0.735, 9.336, 5.148], [2.714, 8.504, 9.681], [4.954, 3.672, 9.622], [9.304, 1.963, 7.353], [5.679, 0.617, 16.298], [8.743, 6.346, 7.538], [9.842, 10.011, 7.46], [4.734, 1.721, 13.303], [4.4, 3.028, 5.2], [9.018, 7.147, 11.66], [3.531, 5.275, 6.594], [3.293, 3.215, 11.637], [3.762, 5.705, 10.844], [7.236, 1.981, 5.449], [2.794, 10.474, 6.113], [9.833, 9.723, 5.86], [7.792, 6.409, 5.01], [9.771, 1.066, 11.444], [8.228, 0.612, 11.684], [3.943, 6.858, 6.221], [9.933, 1.043, 9.788], [7.516, 4.09, 8.633], [3.257, 9.513, 13.02], [2.828, 7.73, 5.407], [3.059, 2.506, 7.236], [2.815, 0.906, 7.465], [5.728, 10.421, 11.771], [2.344, 8.295, 19.339], [2.12, 0.541, 18.61], [10.232, 0.365, 15.151], [0.307, 5.354, 18.073], [0.55, 5.717, 22.559], [5.446, 5.318, 18.833], [0.657, 6.163, 14.216], [0.478, 1.792, 18.782], [2.301, 8.382, 21.455], [7.549, 5.718, 22.559], [9.625, 5.958, 15.774], [8.222, 5.789, 18.624], [7.551, 6.97, 20.976], [5.789, 2.459, 19.147], [9.299, 8.381, 21.458], [4.432, 0.368, 17.402], [7.548, 4.246, 21.172], [5.797, 3.13, 21.461], [0.549, 9.497, 21.172], [9.298, 4.57, 22.987], [7.551, 0.466, 22.565], [7.547, 1.72, 20.984], [0.492, 8.164, 14.359], [0.55, 0.465, 22.566], [5.804, 9.819, 22.987], [2.3, 4.568, 22.989], [9.014, 4.705, 17.322], [0.507, 2.906, 17.047], [7.552, 9.499, 21.168], [0.668, 8.603, 17.332], [4.262, 6.922, 18.788], [4.334, 3.953, 14.024], [5.794, 1.762, 22.938], [3.79, 3.138, 17.476], [2.298, 7.01, 22.927], [0.657, 7.172, 18.866], [5.799, 7.013, 22.929], [4.048, 5.718, 22.557], [5.717, 4.187, 17.303], [4.046, 4.245, 21.169], [9.297, 9.817, 22.99], [9.301, 1.76, 22.938], [2.675, 9.473, 17.341], [9.273, 8.087, 19.337], [2.144, 4.385, 17.514], [2.297, 1.758, 22.94], [1.311, 9.882, 13.903], [5.797, 4.572, 22.983], [3.83, 1.741, 18.83], [7.66, 3.159, 17.407], [3.96, 8.036, 17.204], [2.297, 3.128, 21.464], [0.549, 6.97, 20.974], [4.05, 6.97, 20.974], [2.302, 9.816, 22.985], [2.808, 6.454, 13.878], [9.302, 7.011, 22.931], [8.232, 8.274, 16.394], [10.085, 4.522, 13.646], [0.549, 1.718, 20.982], [5.523, 10.296, 14.92], [1.756, 4.756, 15.455], [9.297, 3.13, 21.463], [9.569, 9.65, 16.634], [4.046, 1.719, 20.982], [5.802, 8.382, 21.455], [2.517, 5.866, 18.762], [4.052, 0.465, 22.565], [4.054, 9.498, 21.171], [9.318, 2.88, 19.345], [7.683, 1.687, 18.698], [0.549, 4.245, 21.172], [0.293, 2.606, 14.681], [5.659, 2.244, 15.898], [7.681, 4.983, 11.973], [2.169, 2.208, 13.845], [8.001, 6.739, 15.56], [4.145, 5.338, 16.489], [7.639, 7.284, 19.211], [2.303, 10.18, 15.591], [0.35, 0.163, 12.265], [3.451, 5.241, 14.924], [6.012, 8.021, 19.32], [7.027, 0.418, 17.214], [1.04, 6.691, 12.054], [4.811, 10.403, 13.276], [9.48, 0.494, 18.203], [5.898, 2.768, 14.246], [8.663, 3.778, 12.764], [2.143, 3.022, 19.314], [7.093, 5.383, 16.304], [3.222, 7.414, 11.929]]}, "structure_after_r2SCAN": {"cell_angstrom": [10.5, 10.5, 28.0], "elements": "O O O Si O Si O Si O O O Si Si O Si O Si O O Si O O O Si Si O O O Si Si O Si O Si O Si O Si O Si O O Si O Si O O O O Si O O O O O O O O O O Si O Si O Si O O O O O Si O O O O O Hf O Hf Hf Hf Hf O O O O Hf O O Hf O O Hf O O Hf O O Hf O O O Hf O O O O Hf O Hf Hf O O O Hf O Hf O Hf O Hf O O Hf O O O O O O O O O O Hf Hf O Hf O Hf O O Hf O Ho O O O Al O Al O O Al O O O Al O Al Al O O Ho", "tags": "00010110010111000001011011011100011010101001101101001010110000110101000111112111221121212222221222112111212122122211121211122221211211212212211211111111111111111111", "positions_angstrom": [[5.747, 2.725, 7.354], [1.735, 3.892, 5.385], [0.318, 4.396, 7.532], [6.27, 2.991, 8.873], [6.294, 5.914, 7.214], [3.634, 4.274, 10.271], [2.229, 4.002, 9.436], [0.259, 4.372, 5.905], [9.318, 0.576, 5.124], [7.834, 7.472, 13.898], [5.131, 6.697, 5.118], [10.451, 6.79, 10.869], [1.02, 4.928, 8.895], [9.843, 2.789, 11.881], [8.843, 1.992, 5.784], [10.344, 5.91, 5.501], [7.461, 5.685, 8.316], [9.013, 8.357, 5.764], [1.593, 8.544, 7.488], [7.061, 0.378, 10.718], [6.5, 4.325, 5.163], [7.444, 9.486, 9.88], [6.508, 7.623, 11.735], [5.953, 2.95, 5.765], [1.488, 7.829, 8.87], [5.114, 8.494, 9.829], [3.918, 0.04, 8.351], [10.391, 5.372, 10.017], [7.794, 6.848, 12.439], [4.064, 8.927, 8.693], [9.634, 3.344, 5.294], [9.035, 6.769, 5.966], [1.346, 0.962, 8.156], [3.649, 2.924, 13.082], [7.738, 3.044, 13.637], [6.416, 5.857, 5.585], [0.195, 7.991, 9.776], [2.049, 9.017, 6.005], [6.758, 1.649, 9.672], [10.226, 0.905, 8.187], [7.174, 6.751, 9.486], [4.352, 7.884, 7.457], [3.193, 3.701, 6.114], [1.785, 6.308, 8.526], [6.655, 8.108, 10.186], [0.735, 9.336, 5.148], [2.751, 8.519, 9.646], [4.984, 3.649, 9.594], [9.304, 1.963, 7.353], [6.16, 0.805, 16.084], [8.743, 6.346, 7.538], [9.842, 10.011, 7.46], [4.867, 1.831, 13.193], [4.4, 3.028, 5.2], [9.148, 7.297, 11.636], [3.531, 5.275, 6.594], [3.37, 3.366, 11.593], [3.867, 5.802, 10.623], [7.236, 1.981, 5.449], [2.794, 10.474, 6.113], [9.833, 9.723, 5.86], [7.792, 6.409, 5.01], [9.83, 1.248, 11.391], [8.329, 0.689, 11.661], [3.943, 6.858, 6.221], [9.95, 1.073, 9.76], [7.516, 4.09, 8.633], [3.445, 9.658, 12.836], [2.828, 7.73, 5.407], [3.059, 2.506, 7.236], [2.815, 0.906, 7.465], [5.844, 10.483, 11.671], [2.798, 8.791, 18.906], [2.553, 1.001, 18.202], [10.442, 0.472, 15.174], [0.836, 5.74, 17.701], [1.027, 6.296, 22.105], [5.942, 5.694, 18.464], [0.98, 6.32, 13.994], [0.949, 2.25, 18.403], [2.778, 8.961, 21.0], [8.025, 6.297, 22.105], [9.998, 6.401, 15.533], [8.819, 6.22, 18.38], [8.027, 7.55, 20.521], [6.248, 2.909, 18.68], [9.776, 8.96, 21.003], [4.947, 0.602, 17.221], [8.024, 4.826, 20.717], [6.273, 3.71, 21.007], [1.025, 10.076, 20.717], [9.774, 5.149, 22.532], [8.027, 1.045, 22.111], [8.024, 2.299, 20.529], [0.909, 8.312, 14.075], [1.026, 1.044, 22.111], [6.28, 10.398, 22.532], [2.776, 5.147, 22.535], [9.497, 5.047, 17.09], [0.86, 3.277, 16.658], [8.029, 10.078, 20.714], [1.075, 8.977, 16.966], [4.811, 7.336, 18.354], [4.614, 4.087, 13.862], [6.271, 2.342, 22.484], [4.205, 3.461, 17.044], [2.774, 7.59, 22.473], [1.161, 7.572, 18.458], [6.276, 7.592, 22.475], [4.525, 6.297, 22.103], [6.163, 4.481, 16.978], [4.522, 4.824, 20.715], [9.774, 10.396, 22.535], [9.777, 2.34, 22.484], [3.105, 9.849, 17.008], [9.759, 8.711, 18.859], [2.641, 4.825, 17.198], [2.773, 2.337, 22.486], [1.582, 10.074, 13.744], [6.273, 5.151, 22.529], [4.279, 2.128, 18.429], [8.156, 3.466, 16.965], [4.372, 8.402, 16.76], [2.774, 3.707, 21.01], [1.026, 7.549, 20.52], [4.526, 7.55, 20.52], [2.778, 10.395, 22.53], [3.204, 6.672, 13.55], [9.778, 7.59, 22.477], [8.385, 8.422, 16.674], [10.286, 4.616, 13.635], [1.026, 2.297, 20.528], [5.885, 10.457, 14.742], [2.19, 5.148, 15.215], [9.774, 3.709, 21.009], [9.768, 9.928, 16.739], [4.523, 2.298, 20.528], [6.279, 8.961, 21.001], [3.011, 6.347, 18.408], [4.528, 1.044, 22.11], [4.53, 10.077, 20.717], [9.778, 3.444, 18.89], [8.163, 2.118, 18.347], [1.026, 4.824, 20.718], [0.399, 2.646, 14.535], [6.068, 2.409, 15.701], [7.756, 5.27, 12.22], [2.328, 2.434, 13.802], [8.346, 7.106, 15.476], [4.606, 5.697, 16.181], [8.151, 7.835, 18.57], [2.686, 10.597, 15.288], [0.461, 0.483, 12.279], [3.865, 5.54, 14.635], [6.475, 8.511, 18.867], [7.588, 0.65, 16.924], [1.219, 6.717, 11.88], [4.982, 10.517, 13.184], [9.919, 0.923, 18.106], [6.115, 2.872, 14.027], [8.846, 3.997, 12.708], [2.603, 3.501, 18.899], [7.536, 5.676, 16.073], [3.519, 7.585, 11.688]]}, "notes_on_the_results": {"known_limit": "Where our DFT code holds a lanthanide's 4f shell in the core, it uses pslibrary's PAW files with an added f projector. That projector was set by agreement with VASP, so a repeat in VASP isn't wholly independent. "}, "run_times": ["melt and quench of 2 cells with the learned potential PET-MAD, 64 runs (164 atoms): 3,241 to 6,886 s each on 4 vCPUs (AMD EPYC, Intel Xeon).", "r²SCAN relaxation in our DFT code, 128 runs (164 atoms): 120 to 968 s each on 16 vCPUs (AMD EPYC, Intel Xeon).", "HSE06 single point in our DFT code, 4 runs (164 atoms): 566 to 756 s each on 16 vCPUs (AMD EPYC, Intel Xeon)."]}